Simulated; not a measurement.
{"formula": "Na2CrHf2S6", "space_group": "C2/m", "property": "altermagnetism and spin splitting", "method": {"name": "r²SCAN", "program": "dft", "known_error": "Its classing of a given order agreed with a second analysis for all 137 antiferromagnets in our tests, so it is as sure as the calculated order and structure."}, "notes": ["The values leave out spin–orbit coupling.", "The remaining notes are on the crystal's structure and ground state.", "r²SCAN can choose the wrong magnetic order, or give one to a crystal that really has none.", "r²SCAN puts the magnetic metals Cr, Fe and Co too low in energy beside many of their compounds, so this crystal's energy above the hull may be too high."], "caution": "The crystal's structure or ground state is in some doubt; see the notes after the results.", "values": {"is_altermagnet": false, "largest_spin_moment_within_a_sphere_μB": 3.35}, "structure": {"cell": {"a": 6.323, "b": 11.081, "c": 7.015, "beta": 106.89}, "sites": [["Na", "4g", 0, 0.1627, 0], ["Cr", "2c", 0, 0, 0.5], ["Hf", "4h", 0, 0.3302, 0.5], ["S", "4i", 0.2583, 0, 0.2959], ["S", "8j", 0.2438, 0.17, 0.7168]], "relaxed_in": "r²SCAN", "starting_structure": "a calculated one from the Alexandria database"}, "ground_state": {"method": "r²SCAN", "program": "dft", "energy_above_hull_meV_per_atom": 7, "magnetic_order": "antiferromagnetic"}, "notes_on_the_results": {"notes": ["In the calculated order, spins are parallel out to 6.32 Å, and opposed in all of the Cr–Cr pairs at 6.38 Å and in all at 7.01 Å. The real crystal's pattern can be another.", "It isn't an altermagnet, since a translation takes one spin's atoms to the other's, which makes the two spins' bands the same at every k-point. None of the orders that were searched is one.", "The remaining notes are on the crystal's structure and ground state.", "Without a U, the gap in r²SCAN of a compound with moments on an open d shell can be several times too narrow."]}}